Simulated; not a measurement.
{"formula": "MnTe2", "space_group": "R-3m", "property": "magnetic ground state among collinear orders", "method": {"name": "r²SCAN+rVV10", "program": "dft", "known_error": "On metals of V to Ni other than oxides and halides in our tests, it told rightly whether a magnet has a net moment or is an antiferromagnet in 82 of 96, made strong magnets' net moments 14% too large on average, and gave moments to 13 of 22 that have no magnetic order. Its competing phases and elements may have used any of our builds. Put on one zero, their energies agreed within 0.13 meV per atom in nine of ten, but about one magnetic run in fifty ended in another state."}, "notes": ["The moments are spins alone, and a site's is that within a sphere whose radius is about 0.4 of its atom's shortest bond.", "The values with spin–orbit coupling rest on a further run, with no atom moved and the spins started along c. All the others leave it out.", "Plain r²SCAN's moments in the antiferromagnetic metals that we tested were about right where the measured ones are large, but 1 to 2 μB too high where those are about 2 μB or less. Plain r²SCAN also gives moments, small or large, to many metals that have no magnetic order.", "r²SCAN's large moments on Mn made several metals' volumes over 5% too large in our tests."], "caution": "Some of these results are doubtful; see the notes after them.", "values": {"magnetic_order": "antiferromagnetic", "kind_of_order_is_decided_in_this_method": false, "net_moment_μB_per_formula_unit": 0.0, "site_moments_μB": {"Mn": [3.73, -3.73], "Te": [0.18, -0.18]}, "with_spin_orbit": {"sizes_of_spin_moments_μB": {"Mn": 3.74, "Te": 0.18}}, "without_it_on_the_same_k_points": {"sizes_of_spin_moments_μB": {"Mn": 3.73, "Te": 0.18}}, "list_of_orders": [{"order": "the ground state's order (spins opposed in none of the Mn–Mn pairs at 3.91 Å, none at 6.76 Å and half at 6.91 Å)", "energy_meV_per_magnetic_atom": -4.7}, {"order": "parallel spins", "energy_meV_per_magnetic_atom": 0}, {"order": "spins opposed in none of the Mn–Mn pairs at 3.91 Å, none at 6.76 Å and all at 6.91 Å", "energy_meV_per_magnetic_atom": 19.9}, {"order": "spins opposed in 2/3 of the Mn–Mn pairs at 3.91 Å, 2/3 at 6.76 Å and 2/3 at 6.91 Å", "energy_meV_per_magnetic_atom": 76}]}, "structure": {"cell": {"a": 3.948, "c": 19.301}, "sites": [["Mn", "3a", 0, 0, 0], ["Te", "6c", 0, 0, 0.4101]], "relaxed_in": "r²SCAN+rVV10", "starting_structure": "a guess, made by putting other elements into another crystal's structure, and relaxing or resizing it with learned potentials"}, "ground_state": {"method": "r²SCAN+rVV10", "program": "dft", "energy_above_hull_meV_per_atom": 46}, "notes_on_the_results": {"notes": ["By their coarse meshes of k-points, the list's energies can be several meV off.", "The crystal lies 46 meV per atom above another structure of this formula, one built by analogy with a form of VTe₂, in space group P-3m1.", "Another structure of this formula, a measured one (COD 1011352) in space group Pa-3, lies 41 meV per atom below the crystal.", "The magnetic order is undecided, since the lowest states are too close to rank with confidence. One of them has a net moment of 3.2 μB per formula unit, and the values are for another. Spins are parallel out to 3.95 Å, and opposed in 1/4 of the Mn–Mn pairs at 6.83 Å and in 1/4 at 7.89 Å. The spins form (001) layers 6.4 Å apart, two up and two down.", "This is the lowest state found from 11 collinear starts. The list's distances and energies, per Mn, are from rougher runs with fewer k-points, on the structure relaxed from parallel spins. With the two compared states relaxed and with the full k-points, this state lies 0.7 meV per Mn below parallel spins. The list leaves out further states, from +82 up.", "In its magnetic order, a distortion shifts atoms by up to 0.05 Å, which is averaged out in the structure that is given."]}}